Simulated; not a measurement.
{"formula": "Bi2Te3", "space_group": "R-3m", "property": "relaxed structure and ground state", "method": {"name": "r²SCANh", "program": "dft", "in_general": "The crystal is relaxed with density functional theory in a plane-wave PAW code, using r²SCANh, a hybrid of r²SCAN with a tenth of exact exchange, with spin. DFT starts from a learned potential's guess (PET-MAD or PET-OMat) where that lies near the starting structure, and from the starting structure too where the guess goes far. A few collinear magnetic orders are tried wherever a moment survives, and the relaxation keeps the starting symmetry unless such an order lowers it. All this is at 0 K, for perfectly ordered crystals, without zero-point energy, spin–orbit coupling, a Hubbard U or long-range dispersion forces. Here r²SCAN relaxes each crystal first and searches its magnetic orders. r²SCANh then relaxes it again on a coarser k-mesh, and its energy is corrected to the usual mesh by the change that r²SCAN shows between the two. That leaves an error of about 2 meV per atom in an insulator, and up to 20 in a metal. Where both functionals give a crystal no moments and a gap of over 0.15 eV, and r²SCAN shows that the coarser mesh displaces its structure, that is corrected in the same way.", "caveats": ["Spin–orbit coupling, which is left out, may narrow or close this gap. In our tests on 266 insulators with bismuth, pooled over methods from PBE and r²SCAN to hybrids and G₀W₀, it took 0.45 eV off the gap in the median, and up to 1.7."]}, "values": {"volume_Å3_per_atom": 36.34, "density_g_per_cm3": 7.32, "formation_energy_eV_per_atom": -0.271, "band_gap_eV": 1.28, "least_direct_gap_eV": 1.28, "magnetic_order": "none"}, "structure": {"cell": {"a": 4.4, "c": 32.513}, "sites": [["Bi", "6c", 0, 0, 0.3963], ["Te", "3a", 0, 0, 0], ["Te", "6c", 0, 0, 0.2181]], "relaxed_in": "r²SCANh", "starting_structure": "a measured one from the Crystallography Open Database", "before_relaxation": {"space_group": "R-3m", "cell": {"a": 4.395, "c": 30.44}, "sites": [["Bi", "6c", 0, 0, 0.4005], ["Te", "3a", 0, 0, 0], ["Te", "6c", 0, 0, 0.2097]]}}, "measured": ["Measured at an unlisted temperature: a = 4.395 Å and c = 30.440 Å (Feutelais et al., Materials Research Bulletin, 1993; COD 9012064). The relaxed volume is 7.0% larger. In the measured cell, the relaxed fractional coordinates put every atom within 0.26 Å of its measured place."], "notes_on_the_results": {"notes": ["Relaxed Bi₂Te₃: space group R-3m, 5 atoms in the primitive cell, 36.34 Å³ per atom, 7.32 g/cm³", "Neighbours: Bi has 6 Te (3 at 3.06 and 3 at 3.26 Å) [BiTe₆ octahedron, angles 85 to 92°]. Te1 has 6 Bi at 3.26 Å. Te2 has 3 Bi at 3.06 Å.", "The strongest bonds, judged by their lengths, form layers, and the shortest contact between those is Te–Te at 4.20 Å.", "DFT ends in this structure both from the starting structure and from a learned potential's guess. Those two relaxations were in r²SCAN, from whose result r²SCANh went on.", "Formation energy: −0.271 eV per atom, from rhombohedral Bi (space group R-3m) and trigonal Te (space group P3_121).", "Magnetism: no moments.", "r²SCAN had relaxed the crystal to 36.55 Å³ per atom.", "Band gap (r²SCANh): 1.28 eV, direct, at Γ. Spin–orbit coupling, which is left out, may narrow or close this gap. In our tests on 266 insulators with bismuth, pooled over methods from PBE and r²SCAN to hybrids and G₀W₀, it took 0.45 eV off the gap in the median, and up to 1.7. On this structure r²SCAN's gap is 0.94 eV, and direct."]}, "run_times": {"this_calculation": ["r²SCAN single point, 4 runs (5 atoms): from 4 s (50 k-points) to 12 s (50 k-points, spin-polarised) on 4 vCPUs (Intel Xeon), summing to 35 s.", "r²SCAN relaxation, 4 runs (5 atoms): from 12 s (50 k-points, 6 steps) to 49 s (121 k-points, 11 steps) on 4 vCPUs (Intel Xeon), summing to 2.6 min.", "r²SCANh relaxation (5 atoms, 50 k-points, 5 steps): 66 s on 16 vCPUs (Intel Xeon).", "r²SCAN single point with band energies, 3 runs (5 atoms, 144 k-points): from 4 s (bands at 12 k-points) to 9 s (bands at 94 k-points) on 4 vCPUs (Intel Xeon), summing to 18 s.", "r²SCANh single point (5 atoms, 100 k-points): 56 s on 16 vCPUs (Intel Xeon).", "r²SCANh single point with band energies (5 atoms, 100 k-points, bands at 6 k-points): 76 s on 16 vCPUs (Intel Xeon).", "Together these used 67 vCPU-minutes."]}}